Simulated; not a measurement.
{"formula": "Ta3IrN", "space_group": "Cmcm", "property": "relaxed structure and formation energy", "method": {"name": "r²SCAN", "program": "our DFT code", "known_error": "On compounds other than oxides and halides in our tests, it missed measured formation enthalpies by 0.06 eV per atom and volumes by 1.6% on average. Its competing phases and elements may have used any of our builds. Put on one zero, their energies agreed within 0.13 meV per atom in nine of ten, but about one magnetic run in fifty ended in another state."}, "notes": ["A learned potential took the relaxation's first steps, and DFT finished it. No distortion of lower symmetry was looked for, except any that an order of spins or orbitals brings, so the crystal may be unstable against one.", "The values with spin–orbit coupling rest on a further run, with no atom moved. All the others leave it out. In our tests on six compounds, our DFT code and VASP differed by 0.01 eV per atom on average in the coupling's effect on the formation energy.", "The hull is built from a list of measured and predicted phases of these elements, in the same method. Most of those were relaxed by a learned potential and then loosely by DFT, which in a few left the potential's cell as it was.", "In our tests the cohesive energies of 22 transition metals missed by 0.4 eV per atom on average, and a compound carries its elements' errors in proportion.", "The states at the Fermi level are averaged over about 0.1 eV.", "A label such as Ta1 counts that element's sites, in the structure's order.", "The formation energy is relative to bcc Ta, fcc Ir and N₂ molecules.", "Our list of phases has no other structure of this formula, so none was compared."], "structure": {"cell": {"a": 3.048, "b": 11.062, "c": 8.622}, "sites": [["Ta", "4c", 0, 0.0359, 0.25], ["Ta", "8f", 0, 0.3691, 0.0448], ["Ir", "4c", 0, 0.7461, 0.25], ["N", "4a", 0, 0, 0]], "relaxed_in": "r²SCAN", "before_relaxation": {"source": "a calculated one from the Alexandria database", "space_group": "Cmcm", "cell": {"a": 3.065, "b": 11.136, "c": 8.673}, "sites": [["Ta", "4c", 0, 0.0357, 0.25], ["Ta", "8f", 0, 0.3692, 0.0439], ["Ir", "4c", 0, 0.7461, 0.25], ["N", "4a", 0, 0, 0]]}}, "values": {"formation_energy_eV_per_atom": -0.833, "energy_above_hull_meV_per_atom": 57, "cohesive_energy_eV_per_atom": 7.99, "band_gap_eV": 0.0, "states_at_fermi_level_per_eV_per_atom": 0.62, "unenhanced_sommerfeld_coefficient_mJ_per_K2_per_mol_of_atoms": 1.46, "density_g_per_cm3": 17.12, "volume_Å3_per_atom": 14.54, "magnetic_order": "none", "formation_energy_with_spin_orbit_eV_per_atom": -0.845, "band_gap_with_spin_orbit_eV": 0.0, "states_at_fermi_level_with_spin_orbit_per_eV_per_atom": 0.62, "dimensions_of_bonding": 3, "is_polar": false, "nearest_neighbours_Å": {"Ta–N": 2.14, "Ta–Ir": 2.7}, "neighbours": {"Ta1": "2 N at 2.19 Å (159° apart), 3 Ir (2 at 2.78 and 1 at 3.21 Å) and 10 Ta (4 at 2.98, 2 at 3.05 and 4 at 3.14 Å)", "Ta2": "2 N at 2.14 Å (91° apart), 3 Ir (2 at 2.70 and 1 at 2.84 Å) and 9 Ta at 2.98 to 3.14 Å", "Ir": "9 Ta (8 at 2.70 to 2.84 and 1 at 3.21 Å) and 2 Ir at 3.05 Å", "N": "6 Ta (4 at 2.14 and 2 at 2.19 Å) [NTa₆ octahedron, angles 87 to 93°]"}, "lowest_mixture_of_other_formulas": [{"formula": "Ta3Ir", "space_group": "Pm-3n", "share_of_atoms": 0.4, "formation_energy_eV_per_atom": -0.542, "structure_is_by_analogy": true}, {"formula": "TaN", "space_group": "P-62m", "share_of_atoms": 0.4, "formation_energy_eV_per_atom": -1.359, "structure_is_from": "the Materials Project"}, {"formula": "TaIr", "space_group": "Cmcm", "share_of_atoms": 0.2, "formation_energy_eV_per_atom": -0.652, "structure_is_by_analogy": true}], "energy_above_that_mixture_meV_per_atom": 57}, "notes_on_the_results": {"notes": ["The TaIr in the mixture lies 11 meV per atom below a measured form, which is in space group Pmma (COD 1523600).", "No lower state came from starting with parallel or opposed spins."]}, "run_times": {"relaxation_and_ground_state": ["The learned potential PET-MAD, first guess at the structure, which DFT may not use (10 atoms): 10 s on 4 vCPUs (AMD EPYC).", "Our DFT code, r²SCAN single point, 8 runs (10 atoms): from 9 s (240 k-points, light settings) to 27 s (240 k-points, spin-polarised, light settings) on 4 vCPUs (AMD EPYC), summing to 2.3 min.", "Our DFT code, r²SCAN single point, 4 runs (20 atoms, spin-polarised, light settings): from 9 s to 20 s (both of those: 120 k-points) on 16 vCPUs (AMD EPYC), summing to 61 s.", "Our DFT code, r²SCAN relaxation (10 atoms, 288 k-points, 6 steps): 10 s on 16 vCPUs (AMD EPYC).", "Our DFT code, r²SCAN single point with band energies (10 atoms, 432 k-points, bands at 286 k-points): 13 s on 16 vCPUs (AMD EPYC).", "Our DFT code, r²SCAN single point with density of states (10 atoms, 144 k-points, 1,152-point k-mesh for the density of states): 8 s on 16 vCPUs (AMD EPYC).", "Our DFT code, r²SCAN+SOC single point with density of states (10 atoms, 144 k-points, 1,152-point k-mesh for the density of states): 22 s on 16 vCPUs (AMD EPYC).", "Together these used 40 vCPU-minutes."]}}